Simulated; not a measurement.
{"formula": "Zr2VNi4As4", "space_group": "Pm", "property": "Bader charges", "method": {"name": "r²SCAN, with Bader's analysis of the density", "program": "our DFT code", "known_error": "In our tests on over 100 crystals, our DFT code's and VASP's mean charges of an element differed by 0.01 e in the median, and by about 0.3 e at most, in perchlorates, where our DFT code's match a calculation with all the electrons."}, "notes": ["Sites are numbered by element in the order of the structure's list, and are given only where an element's atoms differ by 0.05 e or more.", "A Bader charge is not an oxidation state: in a salt it's usually smaller, and in an alloy it also counts how the atoms share the space.", "Our own script averages the atoms' charges, and gives any maximum of the density on a bond between two like atoms of a non-metal or metalloid to those atoms.", "Electrons between the atoms, as in an electride, count as an atom's unless the density has a maximum there.", "The remaining notes are on the crystal's structure and ground state.", "r²SCAN can give a metal moments that are too large, or that the real one lacks, and can choose the wrong order."], "caution": "The crystal's structure or ground state is in some doubt; see the notes after the results.", "structure": {"cell": {"a": 6.216, "b": 3.788, "c": 7.158, "beta": 90.2}, "sites": [["Zr", "1a", 0, 0, 0], ["Zr", "1b", 0.0624, 0.5, 0.6184], ["V", "1a", 0.5107, 0, 0.1277], ["Ni", "1a", 0.386, 0, 0.7461], ["Ni", "1a", 0.9035, 0, 0.3678], ["Ni", "1b", 0.1682, 0.5, 0.2499], ["Ni", "1b", 0.6811, 0.5, 0.8721], ["As", "1a", 0.3018, 0, 0.4202], ["As", "1a", 0.7533, 0, 0.6771], ["As", "1b", 0.3094, 0.5, 0.939], ["As", "1b", 0.7665, 0.5, 0.2081]], "relaxed_in": "r²SCAN", "starting_structure": "a calculated one from the Open Quantum Materials Database"}, "values": {"mean_charges_e": {"Zr": 1.61, "V": 1.12, "Ni": -0.19, "As": -0.89}, "charges_of_unlike_sites_e": {"Zr1": 1.59, "Zr2": 1.64, "Ni1": -0.15, "Ni2": -0.2, "Ni3": -0.21, "Ni4": -0.22, "As1": -0.71, "As2": -0.88, "As3": -1.13, "As4": -0.86}, "mean_basin_volumes_Å3": {"Zr": 13.3, "V": 10.8, "Ni": 12.8, "As": 19.9}}, "ground_state": {"method": "r²SCAN", "program": "our DFT code", "energy_above_hull_meV_per_atom": 34, "magnetic_order": "ferromagnetic", "kind_of_order_is_decided_in_this_method": false}, "notes_on_the_results": {"notes": ["The remaining notes are on the crystal's structure and ground state.", "The magnetic order is undecided, since the lowest states are too close to rank with confidence."]}, "run_times": {"this_property": ["Our DFT code, r²SCAN single point with Bader charges (11 atoms, 512 k-points, spin-polarised): 2.0 min on 16 vCPUs (AMD EPYC)."]}}